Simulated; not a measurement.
{"formula": "Bi2TiO5", "space_group": "Cmc2_1", "property": "elastic stiffness", "method": {"name": "r²SCAN, from the stresses under strains of about 1% with the atoms relaxed, at 0 K", "program": "dft", "known_error": "In our tests of r²SCAN on semiconductors and insulators without moments, the bulk modulus was typically 6% from the measured one (167 crystals), and the shear modulus 4%, mostly too high (57)."}, "notes": ["The constants are the independent ones, in Voigt's notation, with x along a and y in the plane of a and b.", "The first three moduli are a polycrystal's, as Hill's means of Reuss's and Voigt's bounds, and they give the sound speeds and the Debye temperature. The hydrostatic bulk modulus is a single crystal's, in the limit of zero pressure. The minimum conductivity is Cahill's estimate of what vibrations alone would carry in the same solid fully disordered, at high temperature, and isn't the crystal's.", "An elastically stable crystal can still have unstable vibrations.", "The values leave out spin–orbit coupling.", "The remaining notes are on the crystal's structure and ground state.", "With spin–orbit coupling a gap in r²SCAN is usually too narrow, so it needn't be nearer the real one than the gap without."], "caution": "The crystal's structure or ground state is in some doubt; see the notes after the results.", "values": {"bulk_modulus_GPa": 39.7, "shear_modulus_GPa": 38.9, "young_modulus_GPa": 87.9, "poisson_ratio": 0.13, "elastically_stable": true, "elastic_constants_GPa": {"C11": 88.8, "C12": 43.2, "C13": 8.1, "C22": 98.8, "C23": -3.7, "C33": 83.4, "C44": 35.6, "C55": 35.8, "C66": 58.4}, "density_g_per_cm3": 7.31, "hydrostatic_bulk_modulus_GPa": 38.7, "bulk_modulus_bounds_GPa": [38.7, 40.7], "shear_modulus_bounds_GPa": [36.9, 40.9], "universal_anisotropy_index": 0.59, "bulk_over_shear_modulus": 1.02, "young_moduli_along_x_y_z_GPa": [68.8, 77.1, 81.9], "linear_compressibilities_along_x_y_z_per_TPa": [6.42, 7.75, 11.7], "longitudinal_sound_speed_km_per_s": 3.54, "transverse_sound_speed_km_per_s": 2.31, "mean_sound_speed_km_per_s": 2.53, "debye_temperature_K": 302, "minimum_lattice_thermal_conductivity_W_per_m_K": 0.73}, "structure": {"cell": {"a": 15.939, "b": 5.596, "c": 5.562}, "sites": [["Bi", "8b", 0.1693, 0.2063, 0], ["Ti", "4a", 0, 0.3087, 0.4531], ["O", "4a", 0, 0.4205, 0.7658], ["O", "8b", 0.094, 0.1467, 0.3856], ["O", "8b", 0.2458, 0.0297, 0.7122]], "relaxed_in": "r²SCAN", "starting_structure": "a calculated one from the Materials Project"}, "ground_state": {"method": "r²SCAN", "program": "dft", "energy_above_hull_meV_per_atom": 14, "magnetic_order": "none"}, "notes_on_the_results": {"notes": ["The remaining notes are on the crystal's structure and ground state.", "Only estimates put some other structures of this formula higher, so one may still be lower. They rest partly on a stored DFT result in the DFT code's r²SCAN+rVV10, shifted by a fit to the scale of the DFT code's r²SCAN, and partly on a structure that a learned potential relaxed, and DFT didn't.", "Without spin–orbit coupling, a wide gap in r²SCAN of an oxide of Bi is typically within about 10% of the measured edge of absorption."]}, "run_times": {"this_property": ["r²SCAN relaxation in a fixed cell for the elastic constants (16 atoms, 72 k-points, 7 steps): 4 s on one H100 GPU.", "r²SCAN relaxation in a fixed cell for the elastic constants, 6 runs (16 atoms, 72 k-points): from 62 s to 1.8 min (both of those: 7 steps) on 4 vCPUs, summing to 8.1 min.", "Together these used 32 vCPU-minutes and 4 s of an H100."]}}